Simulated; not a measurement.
{"formula": "LaMnGeO5", "space_group": "P-1", "property": "band gap", "method": {"name": "HSE06, without phonons or spin–orbit coupling", "program": "dft", "known_error": "In our tests on 44 magnetic insulators of 3d metals, HSE06 missed the measured gap, mostly an edge of absorption, by 0.7 eV on average, and was usually too wide."}, "notes": ["Whether the gap is direct is judged in the zone of the magnetic cell, which is twice as large as the crystal's primitive cell and folds its bands.", "Excitations within a partly filled d shell can absorb light far below this gap.", "The remaining notes are on the crystal's structure and ground state.", "r²SCAN+U can choose the wrong magnetic order, or give one to a crystal that really has none."], "values": {"band_gap_eV": 2.97, "gap_type": "indirect", "least_direct_gap_eV": 3.02, "sizes_of_the_largest_moments_within_atomic_spheres_μB": {"Mn": 3.3}}, "structure": {"cell": {"a": 5.725, "b": 5.745, "c": 6.999, "alpha": 105.99, "beta": 99.37, "gamma": 107.07}, "sites": [["La", "2i", 0.3493, 0.6896, 0.2228], ["Mn", "1a", 0, 0, 0], ["Mn", "1b", 0, 0, 0.5], ["Ge", "2i", 0.301, 0.6635, 0.7342], ["O", "2i", 0.0645, 0.6758, 0.8672], ["O", "2i", 0.0614, 0.9145, 0.2384], ["O", "2i", 0.2612, 0.3521, 0.5754], ["O", "2i", 0.3218, 0.8691, 0.5907], ["O", "2i", 0.426, 0.2585, 0.0659]], "relaxed_in": "r²SCAN+U (U = 1.7 eV on Mn)", "starting_structure": "a calculated one from the Open Quantum Materials Database"}, "ground_state": {"method": "r²SCAN+U", "program": "dft", "energy_above_hull_meV_per_atom": 0, "band_gap_eV": 1.5, "magnetic_order": "antiferromagnetic"}, "run_times": {"this_property": ["HSE06 single point with band energies (32 atoms, 18 k-points, bands at 7 k-points, spin-polarised): 3.6 min on 16 vCPUs (AMD EPYC)."]}}